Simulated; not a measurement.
{"formula": "RaPbZrTiO6", "space_group": "P4mm", "property": "refractive index and optical absorption", "method": {"name": "r²SCAN by independent particles, moved to HSE06's gap, without excitons, local fields, phonons or spin–orbit coupling", "program": "dft", "known_error": "In our tests on 54 crystals with direct gaps over 1.2 eV, it missed the refractive index measured below the gap by 3% on average, while Abbe numbers were about a quarter too high, and absorption near the edge was often only half the measured."}, "notes": ["If p, d or f levels of Pb form a band edge, spin–orbit coupling mixes them, which can brighten a weak or forbidden transition, though not one that parity forbids, and can shrink the spread between polarisations.", "The onsets share the error of HSE06's gap. In our tests on 25 oxides of early transition metals to which it gave 2 to 4 eV, HSE06 missed the measured gap, mostly an edge of absorption, by 0.4 eV on average, and was usually too wide.", "The remaining notes are on the crystal's structure and ground state.", "Nearly all the compounds of Ra from which the hull is built are copies of like elements' compounds, so a missing competing phase is likelier than usual.", "The gap in r²SCAN is typically 20 to 30% too narrow, by our tests."], "caution": "Some of these results are doubtful; see the notes after them.", "values": {"refractive_index_at_long_wavelengths": 2.2, "electronic_permittivity": 4.85, "refractive_index_at_589_nm": 2.26, "refractive_index_at_589_nm_by_polarisation": {"across c": 2.27, "along c": 2.26}, "birefringence_at_long_wavelengths": 0.004, "birefringence_at_589_nm": 0.01, "abbe_number": 27, "onset_of_direct_absorption_at_1_per_μm_eV": 4.22, "onset_above_band_gap_eV": 1.16, "onset_of_direct_absorption_at_10_per_μm_eV": 4.94, "direct_absorption_at_589_nm_per_μm": 0, "efficiency_of_an_ideal_solar_cell_0.5_μm_thick_by_direct_absorption_percent": 0.0}, "structure": {"cell": {"a": 4.028, "c": 8.842}, "sites": [["Ra", "1a", 0, 0, 0], ["Pb", "1a", 0, 0, 0.4572], ["Zr", "1b", 0.5, 0.5, 0.7254], ["Ti", "1b", 0.5, 0.5, 0.2575], ["O", "1b", 0.5, 0.5, 0.0564], ["O", "1b", 0.5, 0.5, 0.5022], ["O", "2c", 0.5, 0, 0.2805], ["O", "2c", 0.5, 0, 0.7787]], "relaxed_in": "r²SCAN", "starting_structure": "a guess, made by putting other elements into another crystal's structure, with its cell estimated from like compounds, by learned potentials and a fit to DFT's volumes"}, "ground_state": {"method": "r²SCAN", "program": "dft", "energy_above_hull_meV_per_atom": 39, "magnetic_order": "none"}, "notes_on_the_results": {"notes": ["Every transition is moved up by 1.21 eV, which makes the least direct gap 3.73 eV, as in HSE06. The band gap in HSE06 is 3.06 eV, and without phonons nothing is absorbed between the two.", "The transition across r²SCAN's least direct gap, at Z, is forbidden or nearly so: its Kane energy 2|p|²/m is under 0.01 eV. The first transition at that point whose mean Kane energy is 1 eV or more lies 0.88 eV higher.", "Direct absorption that is under 1 per μm, but can still matter in a thick piece, begins at the least direct gap of 3.73 eV.", "Some polarisation reaches 1 per μm at 4.18 eV, and at 4.83 eV all of them do, a spread of 0.65 eV. By axis, it is first reached at 4.18 eV across c and 4.83 eV along c. In between, the strongest absorption falls back to 1.3 per μm, at 4.38 eV.", "Up to 11 eV, the mean ε₂, smoothed by 0.1 eV, has a peak of 8.1 at 8.5 eV.", "Sunlight (AM1.5G) offers 1.5 mA/cm² above the band gap of 3.06 eV, of which a film 500 nm thick on a mirror, with no reflection at its front, absorbs 0.0 by direct transitions. With only the radiative loss of a perfect absorber with that gap, a film's efficiency would be 0.0%. With so indirect a gap a real film also absorbs with a phonon's help, as silicon does, and could be far more efficient.", "Spin–orbit coupling, which is left out, narrows the least direct gap by 0.11 eV, and may move the onsets by as much."]}, "run_times": {"this_property": ["HSE06 single point (10 atoms, 64 k-points): 13 s on 16 vCPUs (Intel Xeon).", "r²SCAN single point with independent-particle optics, 2 runs (10 atoms, 128 k-points): 35 s (1 k-point for the optics, 32 empty bands) and 3.1 min (47 empty bands, k·p interpolation between the k-points) on 4 vCPUs (Intel Xeon).", "Together these used 18 vCPU-minutes."]}}